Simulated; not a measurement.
{"formula": "Mg2VRh3", "space_group": "P4/mmm", "property": "orbital make-up of the electronic states", "method": {"name": "r²SCAN, with Löwdin's projections of the states", "program": "our DFT code", "known_error": "In our tests on 61 crystals, our DFT code and VASP agreed within 0.05 eV on a centre and 1 point on a share nine times in ten, but another choice of orbitals often changes a share by 10 to 60% of itself, and typically moves a centre by 0.1 eV, or by 0.3 for an early metal's d and 0.7 for a metal's p."}, "notes": ["Our DFT code projects the states on free atoms' orbitals, made orthogonal by Löwdin's method, and our own script averages over energy, so counts and shares are approximate.", "A shell's centre is the mean energy of the middle 80% of its filled states, over all its element's atoms, and its marks are the means around their 10% and 90% points. Its count includes its share of the bonds, so a formally empty shell has one too.", "Energies are from the Fermi level, and states are counted down to −12 eV, or −17 for V 3d. A shell may have gaps between its marks, so its centre is a mean and needn't be a level. Weight in a distant band can pull a mark far out, and the centre too.", "Densities of states are of both spins, and are converged to about 5%, except beside narrow peaks and in dips. Those at the Fermi level are averaged over about 0.1 eV, so beside a steep edge they take in its tail.", "The rest of the states lies in shells that aren't named, such as most elements' outer s, or in no orbital, as between the atoms. Most metals' empty p shells aren't projected on, so their neighbours' counts and shares take in part of that weight.", "The remaining notes are on the crystal's structure and ground state.", "r²SCAN can give a metal moments that are too large, or that the real one lacks, and can choose the wrong order."], "caution": "The crystal's structure or ground state is in some doubt; see the notes after the results.", "structure": {"cell": {"a": 3.036, "c": 9.314}, "sites": [["Mg", "2g", 0, 0, 0.3364], ["V", "1a", 0, 0, 0], ["Rh", "1d", 0.5, 0.5, 0.5], ["Rh", "2h", 0.5, 0.5, 0.1543]], "relaxed_in": "r²SCAN", "starting_structure": "a calculated one from the Alexandria database"}, "values": {"filled_shells": {"V 3d": {"electrons_per_atom": 3.7, "centre_eV": -2.66, "lower_mark_eV": -4.7, "upper_mark_eV": -0.3}, "Rh 4d": {"electrons_per_atom": 8.6, "centre_eV": -2.68, "lower_mark_eV": -4.5, "upper_mark_eV": -1.0}}, "states_at_the_fermi_level_per_eV_per_atom": 0.64, "mean_states_per_eV_per_atom_in_ranges_from_the_fermi_level": {"−1.5 to 0 eV": 0.8, "−0.3 to 0 eV": 0.53, "0 to 0.3 eV": 0.58, "0 to 1.5 eV": 0.83}, "shares_at_the_fermi_level_percent": {"Rh 4d": 47, "V 3d": 39, "the rest": 14}, "states_at_the_fermi_level_per_eV_per_atom_of_its_element": {"V 3d": 1.49, "Rh 4d": 0.6}}, "ground_state": {"method": "r²SCAN", "program": "our DFT code", "energy_above_hull_meV_per_atom": 39, "magnetic_order": "antiferromagnetic", "kind_of_order_is_decided_in_this_method": false}, "notes_on_the_results": {"notes": ["Within 1.5 eV of the Fermi level the density of states, per eV and atom and averaged over about 0.1 eV, is highest (1.21) at −1.00 eV. Within 1.5 eV of the Fermi level it is lowest (0.48) at −0.25 eV.", "The remaining notes are on the crystal's structure and ground state.", "The crystal lies 39 meV per atom above another structure of this formula, one built by analogy with a form of Mg₂TiRh₃, in space group Cmmm.", "The magnetic order is undecided, since the lowest states are too close to rank with confidence."]}, "run_times": {"this_property": ["Our DFT code, r²SCAN single point with density of states (12 atoms, 432 k-points, 1,936-point k-mesh for the density of states, spin-polarised): 36 s on 16 vCPUs (AMD EPYC)."]}}